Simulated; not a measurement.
{"formula": "MgNiZn2", "space_group": "I4/mmm", "property": "optical response and colour of a metal", "method": {"name": "r²SCAN", "program": "dft", "known_error": "In our tests on 21 metals, its reflectance near 633 nm missed the measured one by 4 percentage points in the median, but by 19 to 28 in copper, TiN and AuAl₂, and in an earlier test by 38 in VN."}, "notes": ["The spectrum is that of independent particles, without local fields or spin–orbit coupling. The free electrons' damping isn't calculated, but taken as 0.1 eV. The transitions between bands are smeared by 0.1 eV, and their lifetimes, which would smooth peaks and dips, are left out.", "A reflectance is a flat surface's at normal incidence, and the colour is that of its mirror reflection in daylight. They and ε are means over polarisations. The film is free-standing and has that mean ε, and the sunlight is AM1.5G. The sphere is far smaller than the wavelength, and a value for a range is a mean over photon energy. The dip is the lowest clear local minimum from 390 to 750 nm, and its place is only rough.", "The lowest plasmon is taken as the first energy at which ε₁ rises through zero with an ε₂ under 2, or under 5 if that zero is sharp. The strongest peak of energy loss can lie far higher. Over 8 eV ε₁ often grazes zero, so the plasmon can be many eV wide, and another zero could have counted. Its energy hasn't been tested against measurement."], "values": {"unscreened_plasma_energy_of_free_electrons_eV": 6.13, "least_unscreened_plasma_energy_over_polarisations_eV": 4.54, "polarisation_of_plasmon_and_onset": "across c", "lowest_plasmon_eV": 13.75, "interband_onset_eV": null, "reflectance_percent": {"450 nm": 62, "550 nm": 60, "633 nm": 58, "650 nm": 57}, "permittivity_at_633_nm": {"ε1": 1.2, "ε2": 27}, "dip_in_reflectance": {"wavelength_nm": 660, "reflectance_percent": 57}, "interband_ε2": {"0.5 eV": 5.5, "0.75 eV": 12, "1 eV": 16, "1.25 eV": 39, "1.5 eV": 27, "2 eV": 27, "3 eV": 17, "5 eV": 5.0}, "colour_CIELAB": {"L*": 82, "a*": -2, "b*": -2, "C*": 2}, "sunlight_absorbed_by_an_opaque_piece_percent": 37, "daylight_through_a_10_nm_film_percent": 15, "width_of_hyperbolic_range_eV": 0.07, "absorption_of_a_small_sphere_in_water_um2_per_um3": {"400 to 700 nm": 11, "700 to 1350 nm": 4.5}, "mean_interband_ε2_from_800_to_2500_nm": 21}, "structure": {"cell": {"a": 3.711, "c": 7.889}, "sites": [["Mg", "2a", 0, 0, 0], ["Ni", "2b", 0, 0, 0.5], ["Zn", "4d", 0, 0.5, 0.25]], "relaxed_in": "r²SCAN", "starting_structure": "a calculated one from the Alexandria database"}, "ground_state": {"method": "r²SCAN", "program": "dft", "energy_above_hull_meV_per_atom": 89, "magnetic_order": "none"}, "notes_on_the_results": {"notes": ["The free electrons' plasma energy is 6.13 eV (6.8 across c and 4.5 along c). The plasmon is given for light polarised across c, where the crystal conducts best. That polarisation's ε₁ first rises through zero at 1.09 eV, but with an ε₂ of 27 that is too damped to count as a plasmon. The lowest zero that is sharp, or has little loss, is the plasmon at 13.75 eV.", "Up to 8 eV, the mean ε₂ of the transitions between bands has a local peak of 39 at 1.3 eV. For light polarised across c, the ε₂ of the transitions between bands is already over 1 at 0.3 eV, the lowest energy that is looked at, so no onset is given. A clear window, in which it stays under 1 just above the plasmon, is looked for only where the plasmon lies under 5 eV.", "At 633 nm, depending on the polarisation, it reflects 56% across c and 61% along c, a contrast of 5 points.", "The absorption of a small sphere of it in water has no strong, clear peak between 0.5 and 5 eV, but rises to 82 μm² per μm³ by 5 eV. The sphere's plasmon needs ε₁ near −3.5 and a small ε₂.", "From 0.86 eV to 0.93 eV the crystal is hyperbolic: ε₁ is negative for one polarisation and positive for another, and in both larger in size than ε₂. The loss matters least at 0.92 eV, where ε is −22 + 19i across c and 19 + 17i along c. Its lower end is set by the positive ε₁, and just beyond it ε is 14 + 15i along c. Its upper end is set by the negative ε₁, and just beyond it ε is −19 + 19i across c."]}, "run_times": {"this_property": ["r²SCAN single point with independent-particle optics (4 atoms, 1,152 k-points, 288-point k-mesh for the optics, 50 bands, k·p interpolation between the k-points): 41 s on 4 vCPUs (Intel Xeon)."]}}